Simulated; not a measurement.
{"formula": "BaAgAs", "space_group": "P6_3/mmc", "property": "point defect", "of": {"defect": "Se on As's site"}, "method": {"name": "HSE06 supercell at one k-point, with the atoms held where r²SCAN+rVV10 left them after a search in PBEsol, and corrected for its size", "program": "VASP 6.6.1, with our DFT code for the band gap and the permittivities, and pydefect 0.10.1 for the correction"}, "notes": ["Only the nearest neighbours are listed, so longer bonds may be left out.", "A shallow level's depth isn't the hybrid's own, since the model takes its mass and permittivity from the study in r²SCAN."], "caution": "Some of these results are doubtful; see the notes after them.", "structure": {"cell": {"a": 4.607, "c": 8.91}, "sites": [["Ba", "2a", 0, 0, 0], ["Ag", "2c", "1/3", "2/3", 0.25], ["As", "2d", "1/3", "2/3", 0.75]], "relaxed_in": "r²SCAN+rVV10", "starting_structure": "a measured one from the Crystallography Open Database"}, "values": {"host_band_gap_eV": 0.69, "stable_charges": [1, 0], "transition_levels": [{"charges": "+1/0", "above_valence_band_eV": 0.69, "below_conduction_band_eV": 0.0, "kind": "shallow donor"}]}, "ground_state": {"method": "r²SCAN+rVV10", "program": "our DFT code", "energy_above_hull_meV_per_atom": 0, "magnetic_order": "none"}, "notes_on_the_results": {"notes": ["Charges from +1 to −1 were calculated, in a supercell of 48 atoms whose images lie 12.0 Å apart. There, at one mean-value k-point, away from Γ, VASP relaxed ten defect structures with PBEsol, and then, with r²SCAN+rVV10, the best at each charge that the defect held. A relaxation stops, often at its first step in the second functional, once it is predicted to gain under 4 meV more in the first or 8 meV in the second, and that gain is counted. One that runs out of steps may have up to 50 meV left. The size correction (after Kumagai and Oba) uses a static permittivity of 20 to 22 by axis, from our DFT code's perturbation theory with r²SCAN. That functional gives this crystal a direct gap of only 0.41 eV, so the permittivity is a rough one, from a coarse k-mesh that avoids the points of high symmetry.", "VASP then ran HSE06 on two of the defect's structures and on the perfect cell, with the atoms held. Those are the states that were stable in r²SCAN or might become so, and the hybrid hasn't tested any other charge. The valence-band top is the perfect cell's highest level, moved by r²SCAN's step from its k-point to the true top, and the gap of 0.7 eV is HSE06's by our DFT code.", "As the Fermi level rises through the gap, the defect's charge goes from +1 to 0. (+1/0) is shallow: no deeper state of its electron was found, and a hydrogen-like model with a calculated band mass of 0.081 free-electron masses binds it by under 0.01 eV. No negative state was found to be stable in the gap.", "Counting from the valence-band top, the study from r²SCAN+rVV10's energies, in the same gap, has (+1/0) shallow, under 0.01 eV from the conduction-band bottom by a hydrogen-like model.", "At a charge of +1, it has 3 Ag at 2.78 Å and 6 Ba at 3.50 Å, where As had 3 Ag at 2.66 Å and 6 Ba at 3.47 Å.", "In HSE06 some of the charge is in a band at a charge of 0, so that state is left out.", "At a charge of −1 the extra electrons spread widely from each of the search's usual starting structures that settled in PBEsol, whose conduction band lies too low. So four distorted starting structures were relaxed again at a k-point where that band lies 0.17 eV higher. None gave a settled structure with those electrons localised in the gap. A DX centre isn't ruled out.", "These further numbers aren't settled. A state at a charge of 0 isn't counted, since some of the charge is in a band. If it is counted, then by HSE06's own states, at +1 and 0, (+1/0) lies 0.16 eV inside the conduction band. The energy of so spread an electron depends on the cell. At its one k-point, the perfect crystal's lowest empty level lies 0.39 eV above the conduction-band bottom, and the electron gains up to 0.10 eV by exchange with itself.", "The remaining notes are on the crystal's structure and ground state.", "In r²SCAN+rVV10, a gap as narrow as this crystal's is often half the real one, or less."], "on_the_method": {"known_error": "Twenty donors' levels were 0.13 eV from measured ones on average, but the eight deeper than 0.1 eV were 0.3 off and the worst 1.2."}}, "run_times": {"this_property": ["Our DFT code, r²SCAN single point, 2 runs (6 atoms): 6 s (75 k-points) and 8 s (320 k-points) on 4 vCPUs (AMD EPYC).", "Our DFT code, r²SCAN single point with band energies, 2 runs (6 atoms, 196 k-points): 8 s (bands at 3 k-points) and 19 s (bands at 76 k-points) on 4 vCPUs (AMD EPYC).", "Our DFT code, HSE06 single point (6 atoms, 108 k-points): 23 s on 16 vCPUs (Intel Xeon).", "Our DFT code, r²SCAN single point with band energies (6 atoms, 196 k-points, bands at 4 k-points): 10 s on 4 vCPUs (Intel Xeon).", "Our DFT code, r²SCAN DFPT permittivity and Born charges with their ground state (6 atoms, 75 k-points): 5.0 min on 4 vCPUs (Intel Xeon).", "Our DFT code, r²SCAN DFPT Γ-point phonons with their ground state (6 atoms, 75 k-points): 16 min on 4 vCPUs (Intel Xeon).", "pydefect, finite-size charge corrections, 10 runs: 2 to 3 s each on 4 vCPUs, summing to 22 s.", "Its runs, timed or not, include those on the perfect crystal, and the semilocal search for the defect's structures."]}}